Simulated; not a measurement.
{"formula": "GdVO4", "space_group": "I4_1/amd", "property": "phonon spectrum", "method": {"name": "harmonic phonons by finite displacements in r²SCAN", "program": "The DFT code for the forces and phonopy 4.13 for the interpolation, with our own scripts for the force constants and sums", "known_error": "In our tests of r²SCAN on magnetic insulators, mostly with a U, the highest optical frequency at Γ, without any longitudinal shift, was typically 1% from the measured one and at worst 35% (17 crystals), and the entropy, which lacks the spins' part, up to 22% too low (4)."}, "notes": ["The force constants are from frozen waves at 4 distinct wavevectors, on a superlattice that is at least 12 Å across.", "The LO–TO splitting is from Born charges and ε∞ found by perturbation theory with PBEsol+U, on the crystal as relaxed in PBEsol+U, with a U of 2.4 eV on V, so the longitudinal modes and the highest frequency are less sure than the rest.", "The optical frequencies at Γ are without the shift of the longitudinal modes.", "The sums over the modes are given whether or not the crystal survives to each temperature, and leave out anharmonicity, thermal expansion and the spins' part.", "An instability between the calculated wavevectors could be missed, as could a weak one to a uniform strain.", "The Debye temperature is that of a Debye spectrum with the same mean frequency, and can lie far from the usual one, which rests on the sound waves.", "The dispersion's lines are in the reciprocal axes of the conventional cell, and run from Γ up to the wave that doubles the primitive cell. A point with * is interpolated, which is least sure for the lowest branches, and can make a real mode imaginary. At ζ = 0 the longitudinal modes have their shift for that direction.", "Wavevectors q are in the reciprocal axes of the conventional cell.", "The remaining notes are on the crystal's structure and ground state.", "In a wide-gap oxide of Ti, V, Nb, Ta, Mo or W, the gap in r²SCAN is typically 0 to 15% below the measured edge of absorption, by our tests.", "r²SCAN can choose the wrong magnetic order, or give one to a crystal that really has none."], "values": {"has_imaginary_modes": false, "highest_frequency_cm-1": 958, "optical_frequencies_at_gamma_cm-1": [88, 114, 114, 122, 154, 154, 172, 172, 173, 209, 239, 239, 250, 256, 256, 266, 306, 306, 343, 381, 384, 384, 446, 454, 480, 787, 787, 812, 820, 833, 833, 891, 905], "highest_longitudinal_frequency_at_gamma_cm-1": 949, "frequencies_at_zone_boundary_cm-1": {"q = (0, 0, 1)": [47, 47, 100, 100, 124, 124, 157, 157, 174, 174, 180, 180, 229, 229, 253, 253, 254, 254, 290, 290, 298, 298, 369, 369, 411, 411, 480, 480, 780, 780, 845, 845, 888, 888, 896, 896], "q = (1/2, 0, 1/2)": [68, 93, 110, 116, 119, 132, 136, 155, 168, 172, 185, 187, 226, 242, 248, 252, 266, 284, 286, 309, 327, 329, 343, 356, 395, 410, 453, 505, 793, 798, 799, 827, 843, 891, 895, 952], "q = (1/2, 1/2, 0)": [81, 81, 113, 113, 135, 135, 149, 149, 163, 163, 183, 183, 216, 216, 253, 253, 255, 255, 302, 302, 336, 336, 336, 336, 428, 428, 463, 463, 805, 805, 825, 825, 884, 884, 906, 906]}, "dispersion_cm-1": {"(ζ, 0, 0)": {"ζ = 0": [0, 0, 0, 88, 114, 114, 122, 154, 154, 172, 173, 209, 209, 239, 239, 250, 256, 266, 282, 306, 306, 343, 381, 384, 384, 446, 454, 479, 787, 812, 820, 833, 833, 891, 905, 920], "ζ = 1/2*": [42, 60, 101, 115, 127, 130, 132, 146, 166, 169, 172, 200, 212, 229, 243, 250, 252, 265, 280, 303, 320, 336, 339, 379, 404, 437, 454, 483, 786, 808, 821, 840, 865, 890, 896, 918], "ζ = 1": [47, 47, 100, 100, 124, 124, 157, 157, 174, 174, 180, 180, 229, 229, 253, 253, 254, 254, 290, 290, 298, 298, 369, 369, 411, 411, 480, 480, 780, 780, 845, 845, 888, 888, 896, 896]}, "(ζ, ζ, 0)": {"ζ = 0": [0, 0, 0, 88, 114, 114, 122, 154, 154, 172, 173, 209, 209, 239, 239, 250, 256, 266, 282, 306, 306, 343, 381, 384, 384, 446, 454, 479, 787, 812, 820, 833, 833, 891, 905, 920], "ζ = 1/4*": [41, 67, 84, 105, 110, 121, 130, 152, 163, 168, 178, 203, 212, 228, 243, 243, 265, 269, 281, 310, 316, 330, 366, 369, 398, 449, 449, 477, 792, 812, 819, 833, 853, 894, 898, 921], "ζ = 1/2": [81, 81, 113, 113, 135, 135, 149, 149, 163, 163, 183, 183, 216, 216, 253, 253, 255, 255, 302, 302, 336, 336, 336, 336, 428, 428, 463, 463, 805, 805, 825, 825, 884, 884, 906, 906]}, "(0, 0, ζ)": {"ζ = 0": [0, 0, 0, 88, 114, 114, 122, 154, 154, 172, 172, 173, 239, 239, 250, 256, 256, 266, 306, 306, 308, 343, 381, 384, 384, 453, 454, 479, 787, 787, 820, 833, 833, 891, 905, 949], "ζ = 1/2*": [61, 61, 86, 86, 110, 137, 137, 145, 162, 187, 187, 193, 215, 244, 244, 260, 275, 287, 287, 318, 318, 320, 344, 344, 386, 411, 457, 515, 795, 795, 806, 826, 826, 892, 896, 956], "ζ = 1": [47, 47, 100, 100, 124, 124, 157, 157, 174, 174, 180, 180, 229, 229, 253, 253, 254, 254, 290, 290, 298, 298, 369, 369, 411, 411, 480, 480, 780, 780, 845, 845, 888, 888, 896, 896]}}, "density_of_states": {"bin_width_cm-1": 50, "percent_of_modes": [1, 6, 14, 13, 9, 11, 10, 5, 4, 5, 1, 0, 0, 0, 0, 4, 8, 7, 3, 0]}, "mean_frequency_cm-1": 379, "mean_frequency_by_element_cm-1": {"Gd": 134, "V": 431, "O": 427}, "debye_temperature_of_the_mean_frequency_K": 726, "widest_gap_cm-1": 265, "branch_groups": [{"branches": 28, "range_cm-1": [0, 515], "kinetic_energy_percent": {"O": 64, "Gd": 21, "V": 15}}, {"branches": 8, "range_cm-1": [780, 958], "kinetic_energy_percent": {"O": 76, "V": 24}}], "zero_point_energy_meV_per_atom": 70.4, "vibrational_free_energy_meV_per_atom": {"50 K": 70, "100 K": 68, "200 K": 58, "298 K": 41, "600 K": -48, "1000 K": -221}, "vibrational_entropy_J_per_K_mol_atoms": {"50 K": 1.4, "100 K": 5.4, "200 K": 13.8, "298 K": 20.5, "600 K": 35.2, "1000 K": 47.2}, "isochoric_heat_capacity_J_per_K_mol_atoms": {"50 K": 3.2, "100 K": 8.8, "200 K": 15.3, "298 K": 18.6, "600 K": 22.7, "1000 K": 24.1}, "isochoric_specific_heat_at_298_K_J_per_g_K": 0.41, "mean_on_site_force_constant_N_per_m": {"Gd": 205, "V": 813, "O": 239}, "rms_displacement_along_one_axis_at_298_K_Å": {"Gd": 0.07, "V": 0.068, "O": 0.098}, "rms_displacement_along_one_axis_at_0_K_Å": {"Gd": 0.031, "V": 0.037, "O": 0.061}, "rms_displacement_by_axis_at_298_K_Å": {"Gd": {"c": 0.065, "perpendicular to c": 0.073}, "V": {"c": 0.06, "perpendicular to c": 0.072}, "O": {"c": 0.087, "perpendicular to c": 0.103}}}, "measured": ["Measured on GdVO4 (zircon type, I41/amd): heat capacity 22.712 J/(K·mol of atoms) (single crystal, 330 K, Nd-doped).", "Measured on GdVO4 (zircon type, I41/amd): heat capacity 136.27 J/(mol K), or 22.712 J/(K·mol of atoms) (single crystal, 330 K, Nd-doped).", "Measured: highest zone-centre phonon 884 cm⁻¹ (Raman)."], "structure": {"origin_choice": 2, "cell": {"a": 7.214, "c": 6.34}, "sites": [["Gd", "4a", 0, 0.75, 0.125], ["V", "4b", 0, 0.25, 0.375], ["O", "16h", 0, 0.0676, 0.2032]], "relaxed_in": "r²SCAN", "starting_structure": "a measured one from the Crystallography Open Database"}, "ground_state": {"method": "r²SCAN", "program": "dft", "energy_above_hull_meV_per_atom": 0, "magnetic_order": "antiferromagnetic"}, "notes_on_the_results": {"notes": ["The zone's boundary is listed only where a wave doubles the cell. The softest mode there has 64% of its kinetic energy on Gd, 19% on O and 17% on V, and moves the atoms mostly perpendicular to c.", "The forces are those of its calculated antiferromagnetic order at 0 K."]}, "run_times": {"this_property": ["r²SCAN single point (12 atoms, 128 k-points, spin-polarised): 40 s on 4 vCPUs (AMD EPYC).", "r²SCAN single point, 27 runs (spin-polarised): from 17 s (12 atoms, 128 k-points) to 58 s (24 atoms, 64 k-points) on 16 vCPUs (AMD EPYC), summing to 18 min.", "PBEsol+U single point, 2 runs (12 atoms, spin-polarised): 9 s (4×4×4 k-mesh) and 20 s (256 k-points) on 4 vCPUs.", "PBEsol+U relaxation (12 atoms, 4×4×4 k-mesh, spin-polarised, 6 steps): 12 s on 4 vCPUs (Intel Xeon 6975P-C).", "PBEsol+U single point with band energies, 2 runs (12 atoms, 256 k-points, spin-polarised): 21 s (bands at 4 k-points) and 31 s (bands at 60 k-points) on 4 vCPUs (Intel Xeon).", "PBEsol+U DFPT permittivity and Born charges with their ground state (12 atoms, 4×4×4 k-mesh, spin-polarised): 2.3 min on 4 vCPUs (Intel Xeon 6975P-C).", "phonopy, phonon spectrum and thermal properties from given force constants (12 atoms): 4 s on 4 vCPUs (AMD EPYC).", "phonopy, phonon density of states from given force constants (12 atoms): 3 s on 4 vCPUs (AMD EPYC).", "phonopy, phonon dispersion from given force constants (12 atoms): 2 s on 4 vCPUs (AMD EPYC).", "Together these used 5.0 vCPU-hours."]}}